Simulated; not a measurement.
{"formula": "Ca3Pd2Sn3", "space_group": "C2/m", "property": "optical response and colour of a metal", "method": {"name": "r²SCAN", "program": "dft", "known_error": "In our tests on 21 metals, its reflectance near 633 nm missed the measured one by 4 percentage points in the median, but by 19 to 28 in copper, TiN and AuAl₂, and in an earlier test by 38 in VN."}, "notes": ["The spectrum is that of independent particles, without local fields or spin–orbit coupling. The free electrons' damping isn't calculated, but taken as 0.1 eV. The transitions between bands are smeared by 0.1 eV, and their lifetimes, which would smooth peaks and dips, are left out.", "A reflectance is a flat surface's at normal incidence, and the colour is that of its mirror reflection in daylight. They and ε are means over polarisations. The film is free-standing and has that mean ε, and the sunlight is AM1.5G. The sphere is far smaller than the wavelength, and a value for a range is a mean over photon energy.", "The lowest plasmon is taken as the first energy at which ε₁ rises through zero with an ε₂ under 2, or under 5 if that zero is sharp. The strongest peak of energy loss can lie far higher. Over 8 eV ε₁ often grazes zero, so the plasmon can be many eV wide, and another zero could have counted. Its energy hasn't been tested against measurement."], "structure": {"cell": {"a": 16.61, "b": 4.65, "c": 5.276, "beta": 101.28}, "sites": [["Ca", "2a", 0, 0, 0], ["Ca", "4i", 0.1553, 0, 0.5821], ["Pd", "4i", 0.2175, 0, 0.1085], ["Sn", "2d", 0, 0.5, 0.5], ["Sn", "4i", 0.3612, 0, 0.9169]], "relaxed_in": "r²SCAN", "starting_structure": "a calculated one from the Alexandria database"}, "values": {"unscreened_plasma_energy_of_free_electrons_eV": 3.99, "least_unscreened_plasma_energy_over_polarisations_eV": 3.49, "polarisation_of_plasmon_and_onset": "in the direction in which the crystal conducts best", "lowest_plasmon_eV": 11.8, "interband_onset_eV": null, "reflectance_percent": {"450 nm": 45, "550 nm": 52, "633 nm": 60, "650 nm": 60}, "permittivity_at_633_nm": {"ε1": -6.7, "ε2": 13}, "interband_ε2": {"0.5 eV": 48, "0.75 eV": 45, "1 eV": 40, "1.25 eV": 24, "1.5 eV": 17, "2 eV": 12, "3 eV": 7.6, "5 eV": 6.3}, "plasmonic_quality_−ε1/ε2_at_633_nm": 0.52, "colour_CIELAB": {"L*": 78, "a*": 2, "b*": 8, "C*": 8}, "sunlight_absorbed_by_an_opaque_piece_percent": 40, "daylight_through_a_10_nm_film_percent": 38, "width_of_hyperbolic_range_eV": 0.0, "absorption_of_a_small_sphere_in_water_um2_per_um3": {"400 to 700 nm": 26, "700 to 1350 nm": 6.1}, "mean_interband_ε2_from_800_to_2500_nm": 34}, "ground_state": {"method": "r²SCAN", "program": "dft", "energy_above_hull_meV_per_atom": 78, "magnetic_order": "none"}, "notes_on_the_results": {"notes": ["The free electrons' plasma energy is 3.99 eV (4.8 at 19° from a, 3.5 along b and 3.5 at 30° from c). The plasmon is given for light polarised in the direction in which the crystal conducts best. With the transitions between bands, the lowest plasmon lies at 11.80 eV, where that polarisation's ε₁ rises through zero and ε₂, with the free electrons' part, is 0.71.", "For light polarised in the direction in which the crystal conducts best, the ε₂ of the transitions between bands is already over 1 at 0.3 eV, the lowest energy that is looked at, so no onset is given. A clear window, in which it stays under 1 just above the plasmon, is looked for only where the plasmon lies under 5 eV.", "At 633 nm, by axis, ε is −12 + 15i at 36° from c, −8.2 + 9.8i at 48° from a and 0.06 + 13i along b. Depending on the polarisation, the reflectance runs from 47 to 68%, a contrast of 21 points.", "The absorption of a small sphere of it in water has no strong, clear peak between 0.5 and 5 eV, but rises to 82 μm² per μm³ by 5 eV. The sphere's plasmon needs ε₁ near −3.5 and a small ε₂.", "From 1.37 eV to 4.33 eV, ε₁ is negative for one polarisation and positive for another, and that is the widest of several such stretches. But to count as hyperbolic it has to be larger in size than ε₂ in both, and no such range is 0.05 eV wide. Within that stretch it comes nearest at 3.04 eV, where ε is −3.4 + 6.7i at 34° from c and 2.5 + 9.4i along b."]}, "run_times": {"this_property": ["r²SCAN single point with independent-particle optics (8 atoms, 288 k-points, 144-point k-mesh for the optics, 136 bands, k·p interpolation between the k-points): 3.3 min on 4 vCPUs (AMD EPYC)."]}}